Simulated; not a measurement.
{"formula": "Si", "space_group": "C2/m", "property": "electronic permittivity and Born charges", "method": {"name": "HSE06 perturbation theory, with the ions held, on the structure from r²SCAN", "program": "dft", "known_error": "In our tests of HSE06 on 19 crystals without moments, the electronic permittivity was typically 2% from the measured one, and at worst 35% too low."}, "notes": ["The indices and the reflectance, at normal incidence, hold well below the gap and above the vibrations, and the polarisability is by Clausius and Mossotti's relation. A single permittivity is a mean over directions, and the single index and the reflectance follow from the mean electronic permittivity. The principal indices are listed lowest first, and the birefringence is their spread.", "Tensors have x along a and y in the plane of a and b, and a Born tensor is that of the atom at its site's listed position, with a row for each direction of the field. An element's sites are numbered in the structure's order.", "The structure's stability wasn't tested in HSE06."], "caution": "Some of these results are doubtful; see the notes after them.", "values": {"electronic_permittivity": 11.3, "refractive_index": 3.36, "principal_refractive_indices": [3.284, 3.336, 3.444], "birefringence": 0.159, "reflectance_below_the_gap": 0.292, "electronic_polarisability_Å3_per_formula_unit": 3.87, "electronic_permittivity_tensor": [[11.1, 0, 0.5], [0, 11.1, 0], [0.5, 0, 11.5]], "born_charges_e": [{"site": "Si1", "mean": 0.08, "tensor": [[0.28, 0, -0.41], [0, 0.01, 0], [-0.33, 0, -0.07]]}, {"site": "Si2", "mean": -0.27, "tensor": [[-0.33, 0, 0.09], [0, -0.07, 0], [0.15, 0, -0.42]]}, {"site": "Si3", "mean": 0.12, "tensor": [[0, 0, -0.19], [0, 0.05, 0], [-0.2, 0, 0.29]]}, {"site": "Si4", "mean": 0.08, "tensor": [[0.04, 0, 0.51], [0, 0, 0], [0.37, 0, 0.2]]}]}, "measured": ["Measured on Si (Fd-3m): electronic permittivity 12 (rounded value).", "Measured on Si (diamond, Fd-3m): electronic permittivity 11.7 (300 K).", "Measured on Si (diamond, Fd-3m): electronic permittivity 11.9 (298 K).", "Measured on Si (Fd-3m): refractive index 3.42 (infrared).", "Measured on Si (Fd-3m): refractive index 3.45 (infrared).", "Measured on Si (diamond, Fd-3m): refractive index 3.4975 (at 1350 nm)."], "structure": {"cell": {"a": 13.846, "b": 3.847, "c": 6.338, "beta": 96.8}, "sites": [["Si", "4i", 0.0556, 0, 0.3743], ["Si", "4i", 0.2128, 0, 0.5575], ["Si", "4i", 0.273, 0, 0.9146], ["Si", "4i", 0.441, 0, 0.8465]], "relaxed_in": "r²SCAN", "starting_structure": "a calculated one from the Alexandria database"}, "ground_state": {"method": "r²SCAN", "program": "dft", "energy_above_hull_meV_per_atom": 82, "magnetic_order": "none"}, "notes_on_the_results": {"notes": ["Where the gap without exact exchange is narrow or closed, as it is here, HSE06's electronic permittivity can be far off.", "The remaining notes are on the crystal's structure and ground state.", "Another structure of this formula, a measured one (COD 4104917) in space group Fd-3m, lies 82 meV per atom below the crystal.", "In r²SCAN, a gap as narrow as this crystal's is often half the real one, or less."]}, "run_times": {"this_property": ["HSE06 single point (8 atoms, 48 k-points): 9 s on 16 vCPUs (AMD EPYC).", "HSE06 DFPT permittivity and Born charges with their ground state (8 atoms, 48 k-points, 576-point k-mesh for the field's response in a reduced basis, 1,536-point k-mesh for the sum of the electric susceptibility, 12-point k-mesh for the exact exchange in that response): 9.6 min on 32 vCPUs (AMD EPYC).", "Together these used 5.1 vCPU-hours."]}}